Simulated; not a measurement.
{"title": "HCl turning OH into H₂O, on hydroxylated α-Al₂O₃(0001), with 15.3 bridging OH per nm²", "sort": "an anion's removal by an acid", "process": "chemical etching, by neutral molecules or atoms in a vacuum, with no ions, light or solvent", "equation": "*Al + *OH + HCl(g) → *Al–Cl + H₂O(g)", "notation": "A star marks an atom that is bound to the rest of the solid, a dot a dangling bond, and (g) one molecule or atom in the gas.", "surface": "hydroxylated α-Al₂O₃(0001), with 15.3 bridging OH per nm².", "molecules": ["HCl, hydrogen chloride"], "series": [{"series": "A molecule parts over two of the surface's atoms (the proton's relay: none; the surface: hydroxylated α-Al₂O₃(0001), with 15.3 bridging OH per nm²; the atoms to which its halves are drawn: Al and OH)", "what_changes": "the etchant", "here": "HCl"}, {"series": "A molecule parts over two of the surface's atoms (the etchant: HCl; the surface: hydroxylated α-Al₂O₃(0001), with 15.3 bridging OH per nm²; the atoms to which its halves are drawn: Al and OH)", "what_changes": "the proton's relay", "here": "none"}, {"series": "A molecule parts over two of the surface's atoms (the etchant: HCl; the proton's relay: none; the atoms to which its halves are drawn: a cation and OH)", "what_changes": "the surface and its site", "here": "hydroxylated α-Al₂O₃(0001), with 15.3 bridging OH per nm²; Al and OH"}], "method": {"slab": "The slab was cut from the bulk crystal, with 4 Al–O₃–Al layers, of which the lowest is held. Each outer Al was replaced by three H. Its back is bare and relaxed. For this record DFT relaxed all but the 35 held atoms of the slab's 154 (Al₄₉H₂₁O₈₄), in a periodic cell of 12.58 by 12.58 Å at 120° (1.37 nm²) that is 22.5 Å high.", "dft": "Plane-wave PAW DFT, with a cutoff of 540 eV (around which the plane waves fade out), the Γ point alone, Gaussian smearing of 0.01 eV and a dipole correction. Each gas is one molecule in a box, at the same cutoff. Structures were converged on r²SCAN+rVV10's own forces, to 0.03 eV/Å unless a doubt says otherwise, by our optimiser, in which a learned potential only chooses the next point. Each energy is then a single point with a search for lower electronic states, magnetic ones included. The values in HSE06-D3(BJ), rev-vdW-DF2, RPBE and ωB97M-V are such single points on r²SCAN+rVV10's structures, and not those methods' own minima or saddles. RPBE has no dispersion term, so can put a state that dispersion binds, as it does a large adsorbed molecule, far too high.", "search": "Paths were searched with the potential PET-MAD (PET-MAD-S 1.6, learned from r²SCAN without spin), with D3(BJ) added. From 12 choices of reacting atoms it relaxed 240 poses with the bonds half made, tried to climb from 13 of them to saddles, and drove the bonds from 30 other starts, and found 18 paths, repeats included. The choices were of these sorts: over two bonded atoms; over two atoms that aren't bonded. 3 of the lowest paths were then tried in DFT. A path, or another reaction altogether, may exist. Beside those counts, a second search from 32 new starts, with another learned potential, offered DFT no further path. The lowest product was also sought by a second search, from new starts.", "zero_point_terms": "They are harmonic, from the vibrations of 19 atoms at and around the reacting bonds, with all the others held.", "warnings": "The optimiser's points go through the program's interface for dynamics, which can warn of a trajectory's energy whenever the search jumps to an unrelated structure. A real change of electronic state at a given structure shows against its single point, and is then listed as a doubt."}, "known_errors": ["This sort of step hasn't been checked against measurements. Where 17 saddles from the same search were set against experiments, mostly for small molecules on silicon and metals, r²SCAN+rVV10's energy from the gas was off by 0.38 eV on average (70% of their mean size), and too low in 16.", "In a random 44 steps with a whole barrier, a harder search from another seed moved that by a mean 0.04 eV (3%), and lowered no highest saddle by over 0.05 eV, but in two it found only a barrier 0.3 or 0.5 eV (5 or 48%) higher. Of eight with a partial or stray path, it lowered one by 1.05 eV (75% of those barriers' mean). Of 11 with no barrier, it gave a saddle in one. ", "Energies are electronic ones, extrapolated to no smearing, with no zero-point, thermal or entropy terms and no spin–orbit coupling. They hold for this slab and coverage, and the slab's size wasn't varied for this case."], "reacting_bonds": {"mechanism_searched": "The molecule's Cl goes to Al. Its H goes to OH, which leaves as H₂O.", "where_the_product's_search_began": "over two bonded atoms", "bonds_to_form": ["Al106–Cl155", "O132–H156"], "bonds_to_break": ["Cl155–H156"], "bonds_free_to_break_or_stay": ["O132–Al104", "O132–Al106"]}, "outcome": "No path for this step was found, so the barrier is unknown. The search ended thus: “It reacted in another way first.” The product is the lowest that a separate search with the potential found, relaxed by DFT.", "values": [{"quantity": "barrier", "definition": "No path was found.", "eV": null}, {"quantity": "adsorption energy", "definition": "The energy of the adsorbed complex less that of the reactants apart. It's negative where the gas binds, before it reacts. Only places near the reacting sites were searched.", "eV": {"r²SCAN+rVV10": -0.5, "HSE06-D3(BJ)": -0.51, "rev-vdW-DF2": -0.45, "RPBE": -0.06, "ωB97M-V": -0.38}, "agreement": "The slab's 4 methods with dispersion agree on the sign, and span 0.13 eV, or 26% of r²SCAN+rVV10's value. RPBE, without dispersion, has the same sign as r²SCAN+rVV10.", "zero_point_term_to_add_eV": {"r²SCAN+rVV10": 0.06}}, {"quantity": "reaction energy", "definition": "The energy of the products apart less that of the reactants apart. It's negative where the step releases energy.", "eV": {"r²SCAN+rVV10": 0.36, "HSE06-D3(BJ)": 0.19, "rev-vdW-DF2": 0.32, "RPBE": 0.34, "ωB97M-V": 0.32}, "agreement": "The slab's 4 methods with dispersion agree on the sign, and span 0.17 eV, or 47% of r²SCAN+rVV10's value. RPBE, without dispersion, has the same sign as r²SCAN+rVV10.", "zero_point_term_to_add_eV": {"r²SCAN+rVV10": 0.02}}], "states": {"about": "All of these are r²SCAN+rVV10's, unless a key names another method. An atom's number is its place in the cell, and a bonded neighbour is any atom within about 1.3 times the sum of the covalent radii, which at a saddle can be a mere contact. Energies count from the surface before the step, with any arriving gas far away. Stiff vibrations are the harmonic ones above 1300 cm⁻¹, of the atoms around the reacting bonds alone. A slab's gap and edges are those of the whole thin slab at its k-points, surface states and underside included, so they aren't the material's own. Where a molecule has no bound empty level, its LUMO is a state of its box. The dipole is the whole cell's, and is positive where its positive end is on top.", "in_order": [{"state": "the surface before the step", "is": "a minimum", "lengths_Å": {"O132–Al104": 1.93, "O132–Al106": 1.82}, "stiff_vibrations_per_cm": [3614, 3837, 3838, 3894, 3895], "bonded_neighbours_Å": {"Al104": "O96 1.88, O90 1.89, O78 1.89, O132 1.93, O125 1.93, O118 1.94", "Al106": "O132 1.82, O120 1.82, O117 1.83, O96 1.91, O85 1.94, O84 1.95", "O132": "H148 0.97, Al106 1.82, Al104 1.93"}, "bader_charges_e": {"Al104": 2.6, "Al106": 2.6, "O132": -1.5}, "gap_eV": {"r²SCAN+rVV10": 5.0, "HSE06-D3(BJ)": 5.69}, "band_edges_from_the_vacuum_eV": {"r²SCAN+rVV10": {"highest_filled": -5.57, "lowest_empty": -0.57}, "HSE06-D3(BJ)": {"highest_filled": -6.32, "lowest_empty": -0.63}}, "dipole_e_Å": 0.84}, {"state": "the arriving gas", "is": "a molecule of HCl", "lengths_Å": {"Cl155–H156": 1.28}, "stiff_vibrations_per_cm": [2974], "bonded_neighbours_Å": {"Cl155": "H156 1.28", "H156": "Cl155 1.28"}, "bader_charges_e": {"Cl155": -0.29, "H156": 0.29}, "homo_lumo_gap_eV": {"r²SCAN+rVV10": 7.77, "HSE06-D3(BJ)": 8.29}}, {"state": "the adsorbed complex", "is": "a minimum off the path, the lowest that was found with the gas whole, which may lie at another site", "energy_eV": -0.5, "lengths_Å": {"Cl155–H156": 1.38, "H156–O115": 1.51, "Cl155–H143": 2.41}, "stiff_vibrations_per_cm": [1739, 3614, 3839, 3840, 3886, 3890], "bonded_neighbours_Å": {"O115": "H136 0.97, Al111 1.86, Al101 2.06", "H143": "O123 0.96", "Cl155": "H156 1.38", "H156": "Cl155 1.38"}, "bader_charges_e": {"O115": -1.41, "H143": 0.59, "Cl155": -0.54, "H156": 0.45, "sum over the atoms from the gas": -0.08}, "gap_eV": {"r²SCAN+rVV10": 5.32, "HSE06-D3(BJ)": 6.05}, "dipole_e_Å": 0.32}, {"state": "the surface after the step", "is": "a minimum", "lengths_Å": {"Al106–Cl155": 2.43}, "stiff_vibrations_per_cm": [3716, 3847, 3854, 3871], "bonded_neighbours_Å": {"Al104": "O90 1.79, O96 1.84, O78 1.85, O118 1.89, O125 1.92", "Al106": "O120 1.81, O117 1.81, O85 1.92, O96 1.92, O84 1.92, Cl155 2.43", "Cl155": "Al106 2.43"}, "bader_charges_e": {"Al104": 2.59, "Al106": 2.58, "Cl155": -0.83}, "gap_eV": {"r²SCAN+rVV10": 5.36, "HSE06-D3(BJ)": 6.09}, "band_edges_from_the_vacuum_eV": {"r²SCAN+rVV10": {"highest_filled": -6.13, "lowest_empty": -0.77}, "HSE06-D3(BJ)": {"highest_filled": -6.89, "lowest_empty": -0.79}}, "dipole_e_Å": 0.41}, {"state": "the leaving gas", "is": "a molecule of H₂O", "lengths_Å": {"O132–H156": 0.96}, "stiff_vibrations_per_cm": [1642, 3811, 3912], "bonded_neighbours_Å": {"O132": "H156 0.96, H148 0.96", "H156": "O132 0.96"}, "bader_charges_e": {"O132": -1.14, "H156": 0.57}, "homo_lumo_gap_eV": {"r²SCAN+rVV10": 7.22, "HSE06-D3(BJ)": 7.97}}]}, "structures": {"about": "Positions in Å of the reacting groups and the atoms that hold them, with the vacuum along +z. The minima and saddles are r²SCAN+rVV10's. The slab is periodic in its plane, so two bonded atoms may be printed a cell apart.", "the surface before the step": "O78 11.95 3.23 10.46; O84 12.85 -1.43 10.46; O85 13.69 0.96 10.47; O90 9.20 2.52 10.47; O96 11.19 0.48 10.47; Al104 10.78 2.07 11.39; Al106 12.55 0.02 11.72; O117 11.43 -1.11 12.61; O118 10.53 3.55 12.61; O120 14.10 -0.46 12.57; O125 9.60 1.10 12.57; O132 12.15 1.54 12.63; H148 12.91 2.16 12.65", "the surface after the step": "O78 11.95 3.19 10.46; O84 12.85 -1.44 10.46; O85 13.66 0.98 10.53; O90 9.14 2.54 10.42; O96 11.21 0.51 10.53; Al104 10.67 2.12 11.25; Al106 12.59 -0.03 11.75; O117 11.41 -1.14 12.57; O118 10.60 3.48 12.56; O120 14.14 -0.51 12.55; O125 9.62 1.12 12.50; Cl155 12.30 1.39 13.70"}, "run_times": ["search for the step's paths with the learned potential PET-MAD and D3(BJ), 2 runs (156 atoms): 4,093 to 6,172 s each on 16 vCPUs (AMD EPYC, Intel Xeon).", "starts for a second search with the learned potential PET-MAD and D3(BJ), 2 runs (156 atoms): 235 to 603 s each on 8 vCPUs (AMD EPYC, Intel Xeon).", "searches for saddles and their ends with a learned potential, and not DFT, 2 runs (156 atoms): 30 to 53 s each on one shared H100.", "r²SCAN+rVV10 relaxation, with the learned potential PET-MAD choosing the steps, 10 runs (153 to 156 atoms): 31 to 90 s each on 16 vCPUs (AMD EPYC, Intel Xeon).", "r²SCAN+rVV10 single point, with a search for lower electronic states, 10 runs (153 to 156 atoms): 36 to 154 s each on 16 vCPUs (AMD EPYC, Intel Xeon).", "r²SCAN+rVV10 relaxation of a molecule in the DFT code, with the learned potential PET-MAD choosing the steps, 2 runs (2 to 3 atoms): 11 to 17 s each on 8 vCPUs (AMD EPYC).", "r²SCAN+rVV10 single point of a molecule in the DFT code, with a search for lower electronic states, 2 runs (2 to 3 atoms): 14 to 15 s each on 8 vCPUs (AMD EPYC).", "r²SCAN+rVV10 search for saddles and their ends in the DFT code, with the learned potential PET-MAD choosing the steps, 2 runs (156 atoms): 3,241 to 5,664 s each on 16 vCPUs (AMD EPYC, Intel Xeon).", "search for the lowest product with the learned potential PET-MAD and D3(BJ) (156 atoms): 530 s on 16 vCPUs (AMD EPYC).", "first guesses at the step's saddles with the learned potential PET-MAD and D3(BJ) (156 atoms): 421 s on 16 vCPUs (AMD EPYC).", "relaxations with a learned potential, and not DFT (153 atoms): 40 s on one shared H100.", "checks of the proposed structures with the learned potential PET-MAD and D3(BJ) (156 atoms): 39 s on 8 vCPUs (AMD EPYC).", "relaxations with the learned potential PET-MAD and D3(BJ) (153 atoms): 73 s on 8 vCPUs (AMD EPYC).", "rev-vdW-DF2 single point of a molecule in the DFT code, with a search for lower electronic states, 2 runs (2 to 3 atoms): 11 to 12 s each on 8 vCPUs (AMD EPYC).", "RPBE single point of a molecule in the DFT code, with a search for lower electronic states, 2 runs (2 to 3 atoms): 6 s each on 8 vCPUs (AMD EPYC).", "HSE06-D3(BJ) single point of a molecule in the DFT code, with a search for lower electronic states, 2 runs (2 to 3 atoms): 11 to 14 s each on 8 vCPUs (AMD EPYC).", "ωB97M-V single point of a molecule in the DFT code, with a search for lower electronic states, 2 runs (2 to 3 atoms): 32 to 33 s each on 8 vCPUs (AMD EPYC).", "rev-vdW-DF2 single point, with a search for lower electronic states, 4 runs (153 to 156 atoms): 28 to 42 s each on 16 vCPUs (AMD EPYC).", "RPBE single point, with a search for lower electronic states, 4 runs (153 to 156 atoms): 19 to 22 s each on 16 vCPUs (AMD EPYC).", "HSE06-D3(BJ) single point, with a search for lower electronic states, 3 runs (153 to 156 atoms): 12 to 18 s each on one H200.", "ωB97M-V single point, with a search for lower electronic states, 3 runs (153 to 156 atoms): 18 to 22 s each on one H200.", "r²SCAN+rVV10 force constants by finite differences in the DFT code, 4 runs (153 to 156 atoms): 482 to 2,789 s each on 16 vCPUs (AMD EPYC, Intel Xeon).", "r²SCAN+rVV10 force constants by finite differences in the DFT code, 2 runs (2 to 3 atoms): 27 to 34 s each on 8 vCPUs (AMD EPYC).", "HSE06-D3(BJ) single point, with a search for lower electronic states (156 atoms): 417 s on 16 vCPUs (Intel Xeon).", "ωB97M-V single point, with a search for lower electronic states (156 atoms): 923 s on 16 vCPUs (Intel Xeon)."]}